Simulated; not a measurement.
{"formula": "Fe2Pt2Cu3", "space_group": "C2/m", "property": "electric field gradients and quadrupole couplings", "method": {"name": "r²SCAN", "program": "dft", "known_error": "These runs use the DFT code's usual PAW data, as the ground state did."}, "notes": ["The gradients are for atoms at rest. Vzz is the tensor's principal value of largest size. A coupling is the size of eQVzz/h, for the isotope's tabulated quadrupole moment Q (Stone, IAEA, INDC(NDS)-0833, 2021). A site's number counts its element's sites in the structure's order.", "Spin–orbit coupling is left out, which can move the gradients at and beside Pt. In our tests it moved some heavy elements' by next to nothing, and Bi's in Bi₂Se₃ by over half.", "At Fe, Cu1 and Cu2, a coarser mesh of k-points may change the gradient by up to a quarter, or by 0.04 × 10²¹ V/m² where it is small.", "We haven't compared a gradient at Pt with measurement, so the known error doesn't cover it.", "The gradients are those of the magnetic state, whose order, uneven filling of the orbitals or slight distortion can give a site a gradient or an asymmetry that the structure's symmetry forbids. Where it makes a site's atoms differ, the largest is given. An NQR line leaves out the hyperfine field of that order, which would split it.", "The remaining notes are on the crystal's structure and ground state.", "r²SCAN puts the magnetic metals Cr, Fe and Co too low in energy beside many of their compounds, so one that has been made can seem unstable, most of all where that element is among its competing phases.", "r²SCAN can give a metal moments that are too large, or that the real one lacks, and can choose the wrong order."], "caution": "Some of these results are doubtful; see the notes after them.", "values": {"sites": {"Fe": {"Vzz_1e21_V_per_m2": 3.43, "asymmetry": 0.9}, "Pt": {"Vzz_1e21_V_per_m2": -6.19, "asymmetry": 0.74, "Vzz_axis": "at 76° to its shortest bond (to Fe)"}, "Cu1": {"Vzz_1e21_V_per_m2": 2.99, "asymmetry": 0.16, "isotope": "63Cu", "quadrupole_coupling_size_MHz": 15.9, "highest_NQR_line_MHz": 7.99}, "Cu2": {"Vzz_1e21_V_per_m2": -1.4, "asymmetry": 0.53, "isotope": "63Cu", "quadrupole_coupling_size_MHz": 7.47, "highest_NQR_line_MHz": 3.91}}}, "structure": {"cell": {"a": 8.243, "b": 3.686, "c": 6.023, "beta": 97.47}, "sites": [["Fe", "4i", 0.1427, 0, 0.4218], ["Pt", "4i", 0.4253, 0, 0.2816], ["Cu", "2a", 0, 0, 0], ["Cu", "4i", 0.2884, 0, 0.8654]], "relaxed_in": "r²SCAN", "starting_structure": "a calculated one from the Alexandria database"}, "ground_state": {"method": "r²SCAN", "program": "dft", "energy_above_hull_meV_per_atom": 54, "magnetic_order": "ferromagnetic"}, "notes_on_the_results": {"notes": ["By Löwdin's projections in the DFT code, Pt's d orbitals hold 9.15 electrons, and dxy + dx²−y² − (dxz + dyz)/2 − dz² is −0.02, with z along the axis of Vzz. These counts move charge from anions to cations, so they compare only between sites with like neighbours, and to about 0.03 electron. A positive imbalance makes Vzz more positive, but uneven p orbitals, which aren't counted, often outweigh it.", "The gradient at Pt is what is left of large parts that cancel.", "Where the asymmetry is near 1, Vzz's sign and axis say little."]}, "run_times": {"this_property": ["r²SCAN single point with electric field gradients (7 atoms, 4,608 k-points, spin-polarised): 1.9 min on 16 vCPUs (Intel Xeon).", "r²SCAN single point with electric field gradients on a coarser k-mesh as a check (7 atoms, 2,160 k-points, spin-polarised): 84 s on 16 vCPUs (Intel Xeon).", "r²SCAN single point (7 atoms, 960 k-points, spin-polarised): 60 s on 16 vCPUs (AMD EPYC).", "Together these used 69 vCPU-minutes."]}}